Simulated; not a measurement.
{"formula": "C30H39N3O7", "space_group": "P1", "property": "refractive index and optical absorption", "method": {"name": "r²SCAN+rVV10 by independent particles, moved to HSE06's gap, without excitons, local fields, phonons or spin–orbit coupling", "program": "dft", "known_error": "In our tests on three crystals of molecules or rare-gas atoms the refractive index was 6 to 9% too high, partly because their relaxed cells are denser than the measured ones."}, "notes": ["Local fields, which are strong in a molecule or a molecular ion, would lower the index most along its bonds, and can halve the birefringence, though they hardly changed a carbonate's.", "The onsets rest on HSE06's gap, which is too narrow in such crystals, and leave out excitons, which lower a real edge and so take back much of that error, or reverse it. In our two tests, that gap lay 0.3 and 0.4 eV above the measured edge of absorption.", "Coordinates of k are in the reciprocal axes of the conventional cell.", "The remaining notes are on the crystal's structure and ground state.", "In a crystal of molecules, the gap in r²SCAN+rVV10 was typically 35 to 45% narrower than by G₀W₀ in our tests."], "values": {"refractive_index_at_long_wavelengths": 1.64, "electronic_permittivity": 2.68, "refractive_index_at_589_nm": 1.66, "refractive_index_at_589_nm_by_polarisation": {"at 54° from b": 1.57, "at 33° from a": 1.69, "at 28° from c": 1.71}, "birefringence_at_long_wavelengths": 0.127, "birefringence_at_589_nm": 0.139, "abbe_number": 40, "onset_of_direct_absorption_at_1_per_μm_eV": 5.69, "onset_above_band_gap_eV": 0.29, "onset_of_direct_absorption_at_10_per_μm_eV": 5.91, "direct_absorption_at_589_nm_per_μm": 0, "efficiency_of_an_ideal_solar_cell_0.5_μm_thick_by_direct_absorption_percent": 0.0}, "structure": {"cell": {"a": 6.19, "b": 9.501, "c": 13.078, "alpha": 108.15, "beta": 93.72, "gamma": 105.88}, "sites": [["C", "1a", 0, 0, 0], ["C", "1a", -0.0022, 0.2101, 0.4821], ["C", "1a", 0.0116, 0.1353, 0.1051], ["C", "1a", 0.0273, 0.1759, 0.2974], ["C", "1a", 0.0619, 0.6381, 0.6927], ["C", "1a", 0.1133, 0.0618, 0.9157], ["C", "1a", 0.1123, 0.6107, 0.7886], ["C", "1a", 0.1392, 0.6395, 0.5063], ["C", "1a", 0.1967, 0.6154, 0.6116], ["C", "1a", 0.2974, 0.5596, 0.8048], ["C", "1a", 0.3548, 0.9486, 0.2828], ["C", "1a", 0.385, 0.5665, 0.6289], ["C", "1a", 0.4343, 0.5385, 0.7245], ["C", "1a", 0.5011, 0.59, 0.2624], ["C", "1a", 0.5065, 0.7394, 0.2411], ["C", "1a", 0.5122, 0.1394, 0.6403], ["C", "1a", 0.5418, 0.0187, 0.6727], ["C", "1a", 0.581, 0.6212, 0.3822], ["C", "1a", 0.6239, 0.4665, 0.096], ["C", "1a", 0.6599, 0.2004, 0.5781], ["C", "1a", 0.7264, 0.3597, 0.9113], ["C", "1a", 0.7206, 0.9603, 0.6437], ["C", "1a", 0.7594, 0.8902, 0.9506], ["C", "1a", 0.8211, 0.4454, 0.0324], ["C", "1a", 0.8336, 0.644, 0.3907], ["C", "1a", 0.8393, 0.1423, 0.5482], ["C", "1a", 0.8531, 0.2272, 0.0873], ["C", "1a", 0.8529, 0.5279, 0.2825], ["C", "1a", 0.869, 0.0223, 0.5821], ["C", "1a", 0.9781, 0.6103, 0.0518], ["H", "1a", 0.0155, 0.5645, 0.2564], ["H", "1a", 0.0164, 0.125, 0.8851], ["H", "1a", 0.0336, 0.6761, 0.1385], ["H", "1a", 0.0047, 0.6286, 0.8504], ["H", "1a", 0.123, 0.3886, 0.063], ["H", "1a", 0.1025, 0.9352, 0.0254], ["H", "1a", 0.1283, 0.6047, 1.0132], ["H", "1a", 0.121, 0.9644, 0.846], ["H", "1a", 0.1735, 0.2171, 0.5071], ["H", "1a", 0.1876, 0.2121, 0.1291], ["H", "1a", 0.1876, 0.5573, 0.4398], ["H", "1a", 0.2171, 0.9754, 0.3242], ["H", "1a", 0.2325, 0.7586, 0.5105], ["H", "1a", 0.2861, 0.1395, 0.9502], ["H", "1a", 0.3359, 0.5365, 0.8791], ["H", "1a", 0.3278, 0.5095, 0.2359], ["H", "1a", 0.3206, 0.9352, 0.1969], ["H", "1a", 0.3764, 0.1877, 0.6652], ["H", "1a", 0.4274, 0.9709, 0.7215], ["H", "1a", 0.4919, 0.5478, 0.5667], ["H", "1a", 0.5172, 0.038, 0.3211], ["H", "1a", 0.5017, 0.5163, 0.4005], ["H", "1a", 0.5798, 0.4989, 0.7358], ["H", "1a", 0.5419, 0.7199, 0.4371], ["H", "1a", 0.6174, 0.2421, 0.8984], ["H", "1a", 0.6258, 0.4197, 0.8802], ["H", "1a", 0.6387, 0.2955, 0.5532], ["H", "1a", 0.6544, 0.9489, 0.9202], ["H", "1a", 0.671, 0.8432, 0.008], ["H", "1a", 0.7445, 0.867, 0.6695], ["H", "1a", 0.7665, 0.7921, 0.8813], ["H", "1a", 0.8673, 0.3524, 0.8659], ["H", "1a", 0.829, 0.4136, 0.2906], ["H", "1a", 0.8171, 0.983, 0.1803], ["H", "1a", 0.8862, 0.6726, 0.0179], ["H", "1a", 0.9304, 0.7631, 0.3966], ["H", "1a", 0.9144, 0.6748, 0.6796], ["H", "1a", 1.0102, 0.978, 0.5608], ["H", "1a", 0.9932, 0.3265, 0.4894], ["O", "1a", 0.1694, 0.3048, 0.3266], ["O", "1a", 0.3607, 0.803, 0.2939], ["O", "1a", 0.4391, 0.4539, 0.0461], ["O", "1a", 0.648, 0.1823, 0.0901], ["O", "1a", 0.6277, 0.7947, 0.1855], ["O", "1a", 0.9016, 0.6149, 0.4851], ["O", "1a", 0.9265, 0.111, 0.3685], ["N", "1a", 0.6642, 0.5227, 0.2063], ["N", "1a", 0.9543, 0.3604, 0.0698], ["N", "1a", 0.9534, 0.0788, 0.1938]], "relaxed_in": "r²SCAN+rVV10", "starting_structure": "a measured one from the Crystallography Open Database"}, "ground_state": {"method": "r²SCAN+rVV10", "program": "dft", "energy_above_hull_meV_per_atom": 157, "magnetic_order": "none"}, "notes_on_the_results": {"notes": ["Every transition is moved up by 1.13 eV, which makes the least direct gap 5.44 eV, as in HSE06. The band gap in HSE06 is 5.40 eV, and without phonons nothing is absorbed between the two.", "The transition across r²SCAN+rVV10's least direct gap, at the zone-boundary point k = (0.5, −0.5, 0), is forbidden or nearly so: its Kane energy 2|p|²/m is under 0.01 eV. The first transition at that point whose mean Kane energy is 1 eV or more lies 0.67 eV higher.", "Some polarisation reaches 1 per μm at 5.60 eV, and at 5.75 eV all of them do, a spread of 0.16 eV. The first polarisation lies at 38° from c and the last at 50° from b, 84° apart.", "Up to 12 eV, the mean ε₂, smoothed by 0.1 eV, has peaks of 4.5 at 6.4 eV, 1.1 at 8.0 eV and 1.1 at 8.8 eV.", "The remaining notes are on the crystal's structure and ground state.", "Its volume ends 6% smaller than in the measured structure from which it began. The calculation leaves out thermal and zero-point expansion."]}, "run_times": {"this_property": ["HSE06 single point with band energies (79 atoms, 12 k-points, bands at 6 k-points): 82 s on 32 vCPUs (Intel Xeon).", "r²SCAN+rVV10 single point with independent-particle optics (79 atoms, 30 k-points, 285 bands, k·p interpolation between the k-points): 3.0 min on 16 vCPUs (Intel Xeon).", "r²SCAN+rVV10 single point with independent-particle optics (79 atoms, 30 k-points, 1 k-point for the optics, 115 empty bands): 90 s on 16 vCPUs (Intel Xeon).", "Together these used 1.9 vCPU-hours."]}}